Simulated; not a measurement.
{"formula": "HfTi2Te6", "space_group": "P-31m", "property": "band gap", "method": {"name": "HSE06, without phonons or spin–orbit coupling, but for the values that name the coupling", "program": "dft", "known_error": "In our tests HSE06 closed several narrow gaps, of up to 0.3 eV, and an optical one of 0.75 eV. A zero can also be false where the real crystal has a lower symmetry."}, "notes": ["The calculation keeps the crystal's symmetry, so it could miss a gap that needs orbitals or charges to order, or atoms to pair."], "values": {"band_gap_eV": 0.0, "band_gap_with_spin_orbit_eV": 0.0}, "structure": {"cell": {"a": 6.673, "c": 6.641}, "sites": [["Hf", "1a", 0, 0, 0], ["Ti", "2c", "1/3", "2/3", 0], ["Te", "6k", 0.3418, 0, 0.2576]], "relaxed_in": "r²SCAN+rVV10", "starting_structure": "a calculated one from the Alexandria database"}, "ground_state": {"method": "r²SCAN+rVV10", "program": "dft", "energy_above_hull_meV_per_atom": 10, "band_gap_eV": 0.0, "band_gap_with_spin_orbit_eV": 0.0, "magnetic_order": "none"}, "notes_on_the_results": {"notes": ["When HSE06 is made self-consistent with spin–orbit coupling, there is still no gap."]}, "run_times": {"this_property": ["HSE06 single point with band energies (9 atoms, 4×4×4 k-mesh, bands at 1 k-point): 24 s on 16 vCPUs (AMD EPYC).", "HSE06 single point (9 atoms, 4×4×4 k-mesh): 17 s on 16 vCPUs (AMD EPYC).", "r²SCAN+SOC single point with band energies (9 atoms, 5×5×5 k-mesh, with a search for the band edges over many further k-points): 14 s on 16 vCPUs (Intel Xeon).", "HSE06+SOC single point (9 atoms, 4×4×4 k-mesh): 3.4 min on 16 vCPUs (AMD EPYC).", "r²SCAN single point, 2 runs (9 atoms): 9 s (4×4×4 k-mesh) and 25 s (8×8×8 k-mesh) on 4 vCPUs (AMD EPYC).", "r²SCAN single point with band energies (9 atoms, 6×6×6 k-mesh, bands at 116 k-points): 12 s on 16 vCPUs (AMD EPYC).", "Together these used 74 vCPU-minutes."]}}